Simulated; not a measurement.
{"formula": "Rb2V3O8", "space_group": "P4bm", "property": "phonon spectrum", "method": {"name": "harmonic phonons by finite displacements in r²SCAN+U", "program": "The DFT code for the forces and phonopy 4.13 for the interpolation, with our own scripts for the force constants and sums", "known_error": "In our tests of r²SCAN on magnetic insulators, mostly with a U, the highest optical frequency at Γ, without any longitudinal shift, was typically 1% from the measured one and at worst 35% (17 crystals), and the entropy, which lacks the spins' part, up to 22% too low (4)."}, "notes": ["The force constants are from frozen waves at 6 distinct wavevectors, on a superlattice that is at least 11 Å across.", "The LO–TO splitting is from Born charges and ε∞ found by perturbation theory with PBEsol+U, on the crystal as relaxed in PBEsol+U, with a U of 2.4 eV on V, so the longitudinal modes and the highest frequency are less sure than the rest.", "The optical frequencies at Γ are without the shift of the longitudinal modes.", "The sums over the modes are given whether or not the crystal survives to each temperature, and leave out anharmonicity, thermal expansion and the spins' part.", "An instability between the calculated wavevectors could be missed, as could a weak one to a uniform strain.", "The Debye temperature is that of a Debye spectrum with the same mean frequency, and can lie far from the usual one, which rests on the sound waves.", "The dispersion's lines are in the reciprocal axes of the conventional cell, and run from Γ up to the wave that doubles the primitive cell. A point with * is interpolated, which is least sure for the lowest branches, and can make a real mode imaginary. At ζ = 0 the longitudinal modes have their shift for that direction.", "The remaining notes are on the crystal's structure and ground state.", "r²SCAN+U can choose the wrong magnetic order, or give one to a crystal that really has none.", "A U can give moments to a compound with one d electron that really has none, as it does the metal SrVO₃, and VO₂, whose ions really pair."], "caution": "The crystal's structure or ground state is in some doubt; see the notes after the results.", "structure": {"cell": {"a": 8.898, "c": 5.614}, "sites": [["Rb", "4c", 0.1698, 0.6698, 0], ["V", "2a", 0, 0, 0.4695], ["V", "4c", 0.3664, 0.8664, 0.4749], ["O", "2a", 0, 0, 0.7546], ["O", "2b", 0.5, 0, 0.3594], ["O", "4c", 0.3703, 0.8703, 0.7655], ["O", "8d", 0.085, 0.1929, 0.3672]], "relaxed_in": "r²SCAN+U (U = 1 eV on V)", "starting_structure": "a calculated one from the Materials Project"}, "values": {"has_imaginary_modes": false, "highest_frequency_cm-1": 1051, "optical_frequencies_at_gamma_cm-1": [35, 41, 41, 46, 70, 70, 74, 82, 83, 90, 90, 98, 99, 99, 99, 111, 111, 119, 119, 127, 127, 145, 156, 173, 178, 178, 189, 190, 190, 191, 231, 231, 234, 270, 270, 294, 298, 298, 327, 340, 340, 340, 341, 348, 354, 355, 360, 360, 369, 369, 404, 425, 425, 426, 452, 452, 455, 531, 538, 745, 745, 781, 809, 809, 856, 868, 868, 894, 930, 952, 952, 961, 963, 1007, 1012], "highest_longitudinal_frequency_at_gamma_cm-1": 1047, "frequencies_at_zone_boundary_cm-1": {"Z": [24, 24, 33, 50, 57, 57, 60, 66, 66, 70, 71, 72, 72, 73, 91, 93, 93, 105, 106, 111, 111, 126, 127, 127, 142, 143, 167, 177, 177, 184, 186, 190, 190, 229, 230, 230, 270, 270, 293, 299, 299, 328, 340, 343, 344, 344, 349, 356, 360, 361, 361, 369, 369, 406, 420, 424, 424, 441, 441, 462, 534, 535, 740, 740, 781, 808, 808, 848, 862, 862, 888, 908, 965, 965, 975, 981, 1022, 1051], "R": [30, 30, 40, 40, 52, 52, 60, 60, 71, 71, 81, 81, 88, 88, 91, 91, 98, 98, 110, 110, 111, 111, 122, 122, 141, 141, 156, 156, 182, 182, 195, 195, 228, 228, 238, 238, 257, 257, 290, 290, 308, 308, 334, 334, 350, 350, 355, 355, 360, 360, 368, 368, 392, 392, 426, 426, 436, 436, 444, 444, 536, 536, 745, 745, 795, 795, 852, 852, 858, 858, 894, 894, 963, 963, 982, 982, 1033, 1033], "X": [32, 32, 41, 41, 50, 50, 59, 59, 71, 71, 80, 80, 86, 86, 90, 90, 106, 106, 113, 113, 119, 119, 132, 132, 144, 144, 159, 159, 182, 182, 203, 203, 229, 229, 237, 237, 256, 256, 291, 291, 306, 306, 330, 330, 347, 347, 355, 355, 357, 357, 368, 368, 394, 394, 427, 427, 444, 444, 461, 461, 537, 537, 755, 755, 796, 796, 860, 860, 881, 881, 924, 924, 952, 952, 963, 963, 1009, 1009], "A": [33, 33, 37, 37, 51, 51, 59, 59, 61, 61, 79, 79, 92, 92, 93, 93, 101, 101, 103, 103, 108, 108, 117, 117, 152, 152, 174, 174, 179, 179, 188, 188, 217, 217, 246, 246, 255, 255, 296, 296, 304, 304, 339, 339, 345, 345, 347, 347, 365, 365, 375, 375, 384, 384, 418, 418, 441, 441, 446, 446, 539, 539, 740, 740, 805, 805, 852, 852, 863, 863, 891, 891, 961, 961, 988, 988, 1028, 1028], "M": [41, 41, 42, 42, 48, 48, 61, 61, 64, 64, 79, 79, 90, 90, 93, 93, 101, 101, 102, 102, 117, 117, 126, 126, 156, 156, 178, 178, 184, 184, 194, 194, 217, 217, 249, 249, 252, 252, 293, 293, 304, 304, 338, 338, 343, 343, 344, 344, 364, 364, 374, 374, 388, 388, 419, 419, 444, 444, 470, 470, 542, 542, 744, 744, 805, 805, 864, 864, 876, 876, 921, 921, 952, 952, 965, 965, 1009, 1009]}, "dispersion_cm-1": {"(ζ, 0, 0)": {"ζ = 0": [0, 0, 0, 35, 41, 46, 47, 70, 70, 74, 82, 83, 90, 90, 98, 99, 99, 102, 111, 111, 119, 120, 127, 127, 145, 156, 173, 178, 179, 189, 190, 190, 191, 231, 231, 234, 270, 270, 294, 298, 298, 327, 340, 341, 341, 341, 348, 354, 355, 360, 361, 369, 378, 404, 425, 426, 450, 452, 453, 455, 531, 538, 745, 770, 781, 809, 856, 867, 868, 894, 905, 930, 952, 954, 961, 963, 1007, 1012], "ζ = 1/4*": [19, 28, 35, 41, 41, 49, 62, 62, 70, 75, 76, 82, 85, 85, 92, 95, 102, 105, 110, 110, 115, 124, 126, 128, 150, 157, 163, 171, 176, 185, 188, 207, 209, 224, 232, 241, 270, 271, 283, 284, 308, 321, 333, 335, 344, 348, 348, 355, 355, 361, 365, 367, 383, 410, 412, 437, 442, 449, 455, 462, 533, 538, 748, 764, 787, 805, 856, 865, 873, 888, 914, 929, 952, 953, 962, 963, 1008, 1011], "ζ = 1/2": [32, 32, 41, 41, 50, 50, 59, 59, 71, 71, 80, 80, 86, 86, 90, 90, 106, 106, 113, 113, 119, 119, 132, 132, 144, 144, 159, 159, 182, 182, 203, 203, 229, 229, 237, 237, 256, 256, 291, 291, 306, 306, 330, 330, 347, 347, 355, 355, 357, 357, 368, 368, 394, 394, 427, 427, 444, 444, 461, 461, 537, 537, 755, 755, 796, 796, 860, 860, 881, 881, 924, 924, 952, 952, 963, 963, 1009, 1009]}, "(ζ, ζ, 0)": {"ζ = 0": [0, 0, 0, 35, 41, 46, 47, 70, 70, 74, 82, 83, 90, 90, 98, 99, 99, 102, 111, 111, 119, 120, 127, 127, 145, 156, 173, 178, 179, 189, 190, 190, 191, 231, 231, 234, 270, 270, 294, 298, 298, 327, 340, 341, 341, 341, 348, 354, 355, 360, 361, 369, 378, 404, 425, 426, 450, 452, 453, 455, 531, 538, 745, 770, 781, 809, 856, 867, 868, 894, 905, 930, 952, 954, 961, 963, 1007, 1012], "ζ = 1/4*": [28, 29, 37, 43, 46, 52, 56, 60, 67, 69, 77, 81, 85, 87, 92, 93, 98, 102, 108, 116, 123, 124, 126, 137, 145, 158, 159, 171, 174, 185, 190, 208, 212, 226, 232, 244, 254, 275, 275, 305, 308, 317, 322, 340, 340, 344, 348, 350, 359, 362, 368, 378, 382, 407, 415, 423, 444, 446, 461, 466, 536, 541, 744, 758, 793, 808, 857, 866, 873, 885, 916, 927, 952, 952, 963, 964, 1008, 1010], "ζ = 1/2": [41, 41, 42, 42, 48, 48, 61, 61, 64, 64, 79, 79, 90, 90, 93, 93, 101, 101, 102, 102, 117, 117, 126, 126, 156, 156, 178, 178, 184, 184, 194, 194, 217, 217, 249, 249, 252, 252, 293, 293, 304, 304, 338, 338, 343, 343, 344, 344, 364, 364, 374, 374, 388, 388, 419, 419, 444, 444, 470, 470, 542, 542, 744, 744, 805, 805, 864, 864, 876, 876, 921, 921, 952, 952, 965, 965, 1009, 1009]}, "(0, 0, ζ)": {"ζ = 0": [0, 0, 0, 35, 41, 41, 46, 70, 70, 75, 82, 83, 90, 90, 99, 99, 99, 111, 111, 119, 119, 121, 127, 127, 145, 161, 173, 178, 178, 190, 190, 190, 191, 231, 231, 234, 270, 270, 294, 298, 298, 327, 340, 340, 341, 341, 348, 354, 355, 360, 360, 369, 369, 404, 425, 425, 426, 452, 452, 462, 535, 538, 745, 745, 781, 809, 809, 856, 868, 868, 895, 930, 952, 952, 961, 972, 1007, 1047], "ζ = 1/4*": [24, 24, 34, 42, 42, 45, 47, 70, 70, 73, 79, 81, 81, 81, 82, 96, 96, 108, 114, 117, 117, 121, 125, 125, 143, 154, 170, 178, 178, 187, 188, 190, 190, 230, 230, 231, 270, 270, 293, 299, 299, 327, 340, 342, 343, 343, 349, 355, 357, 360, 360, 369, 369, 405, 423, 424, 424, 446, 446, 462, 535, 536, 742, 742, 781, 809, 809, 852, 865, 865, 891, 918, 959, 959, 968, 977, 1015, 1049], "ζ = 1/2": [24, 24, 33, 50, 57, 57, 60, 66, 66, 70, 71, 72, 72, 73, 91, 93, 93, 105, 106, 111, 111, 126, 127, 127, 142, 143, 167, 177, 177, 184, 186, 190, 190, 229, 230, 230, 270, 270, 293, 299, 299, 328, 340, 343, 344, 344, 349, 356, 360, 361, 361, 369, 369, 406, 420, 424, 424, 441, 441, 462, 534, 535, 740, 740, 781, 808, 808, 848, 862, 862, 888, 908, 965, 965, 975, 981, 1022, 1051]}}, "density_of_states": {"bin_width_cm-1": 100, "percent_of_modes": [22, 19, 11, 18, 8, 3, 0, 4, 7, 7, 3]}, "mean_frequency_cm-1": 361, "mean_frequency_by_element_cm-1": {"Rb": 73, "V": 391, "O": 422}, "debye_temperature_of_the_mean_frequency_K": 693, "widest_gap_cm-1": 197, "branch_groups": [{"branches": 60, "range_cm-1": [0, 470], "kinetic_energy_percent": {"O": 58, "V": 22, "Rb": 20}}, {"branches": 2, "range_cm-1": [531, 543], "kinetic_energy_percent": {"V": 52, "O": 48}}, {"branches": 2, "range_cm-1": [740, 770], "kinetic_energy_percent": {"O": 74, "V": 26}}, {"branches": 8, "range_cm-1": [781, 930], "kinetic_energy_percent": {"O": 77, "V": 23}}, {"branches": 4, "range_cm-1": [952, 988], "kinetic_energy_percent": {"O": 77, "V": 23}}, {"branches": 2, "range_cm-1": [1007, 1051], "kinetic_energy_percent": {"O": 75, "V": 25}}], "zero_point_energy_meV_per_atom": 67.2, "vibrational_free_energy_meV_per_atom": {"50 K": 67, "100 K": 63, "200 K": 49, "298 K": 27, "600 K": -77, "1000 K": -268}, "vibrational_entropy_J_per_K_mol_atoms": {"50 K": 3.7, "100 K": 9.1, "200 K": 18.2, "298 K": 25.1, "600 K": 39.8, "1000 K": 51.8}, "isochoric_heat_capacity_J_per_K_mol_atoms": {"50 K": 5.6, "100 K": 10.2, "200 K": 15.8, "298 K": 18.8, "600 K": 22.7, "1000 K": 24.1}, "isochoric_specific_heat_at_298_K_J_per_g_K": 0.542, "mean_on_site_force_constant_N_per_m": {"Rb": 34, "V": 718, "O": 252}, "rms_displacement_along_one_axis_at_298_K_Å": {"Rb": 0.174, "V": 0.105, "O": 0.145}, "rms_displacement_along_one_axis_at_0_K_Å": {"Rb": 0.058, "V": 0.043, "O": 0.069}, "rms_displacement_by_axis_at_298_K_Å": {"Rb": {"c": 0.145, "perpendicular to c": 0.186}, "V": {"c": 0.132, "perpendicular to c": 0.088}, "O": {"c": 0.157, "perpendicular to c": 0.138}}}, "ground_state": {"method": "r²SCAN+U", "program": "dft", "energy_above_hull_meV_per_atom": 0, "magnetic_order": "ferromagnetic", "kind_of_order_is_decided_in_this_method": false}, "notes_on_the_results": {"notes": ["The zone's boundary is listed only where a wave doubles the cell. The softest mode there has 61% of its kinetic energy on Rb, 22% on O and 16% on V, and moves the atoms mostly perpendicular to c. O moves furthest.", "The forces are those of its calculated ferromagnetic order at 0 K.", "The remaining notes are on the crystal's structure and ground state.", "The magnetic order is undecided, since the lowest states are too close to rank with confidence."]}, "run_times": {"this_property": ["r²SCAN+U single point, 24 runs (26 atoms, 64 k-points, spin-polarised): 83 s to 8.6 min each on 4 vCPUs, summing to 81 min.", "r²SCAN+U single point, 33 runs (spin-polarised): from 52 s to 4.3 min (both of those: 52 atoms, 32 k-points) on 16 vCPUs, summing to 59 min.", "r²SCAN+U single point, 44 runs (52 atoms, 32 k-points, spin-polarised): 5 to 8 s each on one H100 GPU, summing to 4.2 min.", "PBEsol+U single point, 3 runs (26 atoms, spin-polarised): from 16 s (24 k-points) to 58 s (90 k-points) on 4 vCPUs, summing to 99 s.", "PBEsol+U search for the lowest filling of the orbitals (26 atoms, 8 k-points, spin-polarised, light settings): 9 s on 4 vCPUs (AMD EPYC 9R45).", "PBEsol+U relaxation (26 atoms, 24 k-points, spin-polarised, 6 steps): 53 s on 4 vCPUs (Intel Xeon Platinum 8375C).", "PBEsol+U single point with band energies, 2 runs (26 atoms, 90 k-points, spin-polarised): 75 s (bands at 19 k-points) and 1.7 min (bands at 27 k-points) on 4 vCPUs (Intel Xeon Platinum 8488C).", "PBEsol+U DFPT permittivity and Born charges with their ground state (26 atoms, 45 k-points, 96-point k-mesh for the field's response in a reduced basis, spin-polarised): 78 s on one H100 GPU.", "phonopy, phonon spectrum and thermal properties from given force constants (26 atoms): 3 s on 4 vCPUs (AMD EPYC).", "phonopy, phonon density of states from given force constants (26 atoms): 2 s on 4 vCPUs (AMD EPYC).", "phonopy, phonon dispersion from given force constants (26 atoms): 2 s on 4 vCPUs (AMD EPYC).", "Together these used 21 vCPU-hours and 5.5 min of an H100."]}}